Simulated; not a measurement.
{"formula": "Cs4Ga2Se5", "space_group": "P-1", "property": "effective masses", "method": {"name": "r²SCAN+rVV10 without spin–orbit coupling or phonons, as the bare bands' conductivity masses, averaged over each edge's carriers at 300 K", "program": "The DFT code and BoltzTraP2 26.3.1", "known_error": "We have no test on bands as narrow as its holes', whose masses depend strongly on the functional, and whose real carriers often hop as small polarons, while in our tests the electrons' masses of 12 semiconductors were 8% off HSE06's."}, "notes": ["A carrier's mass is the harmonic mean over directions.", "The distance to the next band is the least at one k-point, among the states within 0.1 eV of the edge.", "Coordinates of k are in the reciprocal axes of the conventional cell.", "The remaining notes are on the crystal's structure and ground state.", "The gap in r²SCAN+rVV10 is typically 20 to 30% too narrow, by our tests."], "caution": "Some of these results are doubtful; see the notes after them.", "structure": {"cell": {"a": 7.726, "b": 9.436, "c": 11.179, "alpha": 75.84, "beta": 87.34, "gamma": 80.62}, "sites": [["Cs", "2i", 0.0375, 0.1155, 0.2459], ["Cs", "2i", 0.2127, 0.5763, 0.3683], ["Cs", "2i", 0.4194, 0.8249, 0.5885], ["Cs", "2i", 0.4176, 0.7918, 0.9981], ["Ga", "2i", 0.0947, 0.4127, 0.9015], ["Ga", "2i", 0.2723, 0.2186, 0.7088], ["Se", "2i", 0.092, 0.1602, 0.9003], ["Se", "2i", 0.1382, 0.1922, 0.5315], ["Se", "2i", 0.2034, 0.4543, 0.0885], ["Se", "2i", 0.2687, 0.4837, 0.7191], ["Se", "2i", 0.4422, 0.9166, 0.2623]], "relaxed_in": "r²SCAN+rVV10", "starting_structure": "a measured one from the Crystallography Open Database"}, "values": {"electron_mass_mₑ": 1.0, "electron_masses_by_direction_mₑ": {"at 17° from [10−1]": 0.67, "at 21° from [1−11]": 1.3, "at 12° from [110]": 1.6}, "electron_density_of_states_mass_mₑ": 1.6, "effective_density_of_conduction_states_at_300_K_per_cm3": 5.1e+19, "conduction_bottom_at": "near k = (0.33, 0.33, 0)", "distance_to_the_next_conduction_band_eV": 0.03, "hole_mass_mₑ": 9.4, "hole_masses_by_direction_mₑ": {"at 5° from [1−10]": 5.0, "at 18° from c": 13, "at 19° from [11−1]": 28}, "hole_density_of_states_mass_mₑ": 8.7, "effective_density_of_valence_states_at_300_K_per_cm3": 6.4e+20, "valence_top_at": "Γ", "distance_to_the_next_valence_band_eV": 0.0}, "ground_state": {"method": "r²SCAN+rVV10", "program": "dft", "energy_above_hull_meV_per_atom": 3, "magnetic_order": "none"}, "notes_on_the_results": {"notes": ["HSE06 puts the conduction bottom at Γ, so the electrons' masses may differ from these.", "With spin–orbit coupling the valence top is at a point near k = (0.17, 0.08, 0.08), so the holes' masses may differ from these."]}, "run_times": {"this_property": ["r²SCAN+rVV10 single point with band energies, 7 runs (22 atoms, 18 k-points): from 11 s (bands at 1 k-point) to 97 s (bands at 320 k-points) on 16 vCPUs (AMD EPYC), summing to 6.6 min.", "BoltzTraP2, band interpolation and Boltzmann transport (22 atoms, 12 bands, 591 irreducible k-points): 28 s on 4 vCPUs (AMD EPYC).", "Together these used 1.8 vCPU-hours."]}}